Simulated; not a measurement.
{"formula": "Sr2ScF7", "space_group": "P2_1/c", "property": "spin–orbit splittings at the band edges", "method": {"name": "r²SCAN with spin–orbit coupling", "program": "dft", "known_error": "In our tests on 11 semiconductors with no atom heavier than tellurium, r²SCAN's split-off energies were typically 5% under the measured ones (in Carrier and Wei, arXiv:cond-mat/0403409), while its gaps are usually too narrow, and its spin splittings have had only one test against measurement (Sakano et al., arXiv:1205.3005)."}, "notes": ["The bands, and so the gap, were made self-consistent with spin–orbit coupling, with no atom moved.", "The crystal has an inversion, which with time reversal keeps every level twofold, so no band's spins are split.", "Coordinates of k are in the reciprocal axes of the conventional cell.", "The remaining notes are on the crystal's structure and ground state.", "The gap of a halide in r²SCAN is typically 25 to 35% too narrow, by our tests."], "values": {"r²SCAN_gap_without_the_coupling_eV": 7.18, "r²SCAN_gap_with_the_coupling_eV": 7.17, "valence_top_at": "Γ", "conduction_bottom_at": "zone-boundary point k = (0.5, 0, 0)", "valence_spin_splitting_meV": 0, "valence_spin_splitting_coefficient_α_eV_Å": 0, "conduction_spin_splitting_meV": 0, "conduction_spin_splitting_coefficient_α_eV_Å": 0}, "structure": {"cell": {"a": 5.426, "b": 12.186, "c": 8.233, "beta": 90.52}, "sites": [["Sr", "4e", 0.2369, 0.0618, 0.3238], ["Sr", "4e", 0.2366, 0.7204, 0.4469], ["Sc", "4e", 0.2791, 0.1257, 0.7854], ["F", "4e", 0.0156, 0.2457, 0.3048], ["F", "4e", 0.0166, 0.1048, 0.5918], ["F", "4e", 0.2029, 0.5381, 0.2893], ["F", "4e", 0.2067, 0.138, 0.0275], ["F", "4e", 0.3808, 0.574, 0.6279], ["F", "4e", 0.4905, 0.2309, 0.2963], ["F", "4e", 0.4908, 0.1051, 0.5762]], "relaxed_in": "r²SCAN", "starting_structure": "a calculated one from the Materials Project"}, "ground_state": {"method": "r²SCAN", "program": "dft", "energy_above_hull_meV_per_atom": 0, "magnetic_order": "none"}, "notes_on_the_results": {"notes": ["Without the coupling, neither edge is a threefold level that lies clear of the other bands, so no split-off energy is given."]}, "run_times": {"this_property": ["r²SCAN+SOC single point with band energies (40 atoms, 24 k-points, with a search for the band edges over many further k-points): 40 s on 16 vCPUs (AMD EPYC)."]}}